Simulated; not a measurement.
{"formula": "Rb2PbNp2Se6", "space_group": "C2/m", "property": "Mössbauer parameters", "of": {"nucleus": "237Np"}, "method": {"name": "r²SCAN+rVV10", "program": "dft", "known_error": "In our tests its isomer shifts missed 6 measured ones by 6 mm/s on average, of a range of 92."}, "notes": ["The parameters are for atoms at rest. They are calculated with harder PAW data than usual. Velocities are for the γ ray of 59.54 keV. The coupling is eQVzz, for the ground level's tabulated quadrupole moment Q of +3886 mb (Stone, IAEA, INDC(NDS)-0833, 2021).", "The isomer shift is against NpAl₂, from the density at the nucleus by a straight line that is fitted to the measured shifts of 6 sites. So few sites, of which only one is in a metal, make the known error itself unsure. The one of Np(VI) was missed by 16 mm/s when it was left out of the fit. We haven't compared this nucleus's calculated couplings with measured ones.", "Spin–orbit coupling is left out, which can move the gradients at and beside Pb and Np. In our tests it moved some heavy elements' by next to nothing, and Bi's in Bi₂Se₃ by over half.", "The gradients are those of the magnetic state, whose order, uneven filling of the orbitals or slight distortion can give a site a gradient or an asymmetry that the structure's symmetry forbids.", "The remaining notes are on the crystal's structure and ground state.", "A partly filled 5f shell has several states in r²SCAN, and a calculation can end in one that is up to 0.1 eV per atom above the lowest, with another gap and another ranking of the magnetic orders.", "The ground state's moments on neptunium are the spins alone, without the orbital moments that spin–orbit coupling brings. The real moments on neptunium, and their order, may be quite different, or they may vanish.", "r²SCAN puts the filled 5f levels of neptunium too high and the empty ones too low, so the real gap may be much wider than r²SCAN's.", "r²SCAN+rVV10 can choose the wrong magnetic order, or give one to a crystal that really has none."], "caution": "The crystal's structure or ground state is in some doubt; see the notes after the results.", "structure": {"cell": {"a": 7.333, "b": 12.798, "c": 8.271, "beta": 105.87}, "sites": [["Rb", "4g", 0, 0.1573, 0], ["Pb", "2c", 0, 0, 0.5], ["Np", "4h", 0, 0.3341, 0.5], ["Se", "4i", 0.2986, 0, 0.3012], ["Se", "8j", 0.2383, 0.1794, 0.6962]], "relaxed_in": "r²SCAN+rVV10", "starting_structure": "a calculated one from the Alexandria database"}, "values": {"sites": {"Np": {"isomer_shift_mm_per_s": -1, "quadrupole_coupling_mm_per_s": null}}}, "ground_state": {"method": "r²SCAN+rVV10", "program": "dft", "energy_above_hull_meV_per_atom": 0, "magnetic_order": "antiferromagnetic"}, "notes_on_the_results": {"notes": ["At Np the calculation gives a quadrupole coupling eQVzz of +14.28 mm/s, from Vzz = +7.30 at 55° to its shortest bond (to Se) and η = 0.19, with Vzz in 10²¹ V/m².", "No quadrupole coupling is given as a value, since the f shell may be partly filled, and this calculation can't be relied on for which of its orbitals are filled.", "No hyperfine field is given, since at Np it usually comes mostly from the 5f electrons' orbital moment, which needs spin–orbit coupling.", "The remaining notes are on the crystal's structure and ground state.", "The ground state's band edges weren't searched for again with spin–orbit coupling, so its gap with that may be too wide."]}, "run_times": {"this_property": ["r²SCAN+rVV10 single point with electric field gradients (22 atoms, 60 k-points, spin-polarised, 800 eV cutoff): 16 min on 32 vCPUs (AMD EPYC)."]}}